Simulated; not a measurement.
{"material": "amorphous SiO₂/largely crystalline HfO₂ with an oxide layer of 50% B and 50% Pa, at 3.6×10¹⁴ cations/cm²", "family": "thinner and thicker dipole layers between amorphous silica and largely crystalline hafnia", "design": {"dopant": "Pa", "codopant": "B", "share": 50, "cations": 4}, "added_cations_1e14_per_cm2": {"B": 1.81, "Pa": 1.81}, "method": "Learned potentials made this structure. NEP89 quenched the two films, and PET-MAD relaxed them, and then, with every mass set to 25 u, melted the middle of the stack at 5000 K, held it at 3200 K for 4.5 ps, cooled it to 1400 K in 9 ps and then to 100 K, and relaxed it. r²SCAN at 500 eV (PAW, Γ point, dipole correction) then relaxed it for up to 12 steps, towards 0.12 eV/Å. Atoms tagged 0 stayed where the potentials put them, and those tagged 2 moved as one body. The undoped stacks' and crystalline oxides' values were calculated beforehand in the DFT code, with the same PAW files. A threshold shift is the vacuum step of a blank, which is the same stack with a layer of HfO₂, less this stack's. The blank's layer has as many cations as this one. What HSE06 adds to the blank is taken from a blank with eight. No cell was tested for whether bonds still join the silica to the hafnia.", "check_against_measurements": "At this dose the method failed its check. With La, Al and Y, mean shifts from the blank were 0.165 V off, where predicting no shift gives 0.166, though the three came out in the measured order. From the stack with no layer, which wasn't the check's zero, they were 0.05 V off. The measured values were interpolated or scaled from other doses, and the other elements and quantities are unchecked at this one. No measured shift was compared for B. No measured shift was compared for Pa.", "limits": "There is no silicon channel, gate metal or fixed charge, and the layer was put at the interface by hand. The potentials have no explicit long-range electrostatics. PET-MAD's energies favour large dipoles more than r²SCAN's do, so it probably exaggerates differences between layers. The slab's free faces can set its gap. The melt's height is fixed by an assumed volume for each oxide, which the added thickness mostly repeats.", "note": "This is one small glass. Its step scatters from glass to glass by 0.6 to 1.2 V, depending on the layer, so only the mean of many is a prediction. A state's shares are as the DFT code divides it among the atoms, and another division would give other shares.", "zero_of_the_shifts": "The blank only adds HfO₂ to HfO₂, which should shift nothing, yet its vacuum step lies 0.21 ± 0.05 V from that of the stack with no layer, for an unknown cause. So the zero of these shifts is unsure by about that much, and those from the blank were mostly more negative than the measured ones.", "threshold_shift_of_all_cells_V": {"mean": -0.231, "standard_error": 0.065, "cells": 126, "mean_from_the_stack_with_no_layer": -0.014}, "r2SCAN": {"vacuum_step_hafnia_less_silica_eV": -1.778, "slab_gap_eV": 3.17, "highest_filled_state_shares": {"O": 0.95, "Si": 0.0, "Hf": 0.05, "Pa": 0.0, "B": 0.0}, "lowest_empty_state_shares": {"O": 0.1, "Si": 0.0, "Hf": 0.01, "Pa": 0.9, "B": 0.0}, "threshold_shift_V": 0.404, "largest_force_left_eV_per_angstrom": 0.061, "dopants": {"B": {"effective_coordination_number": 2.99, "oxygen_bond_angstrom": 1.37, "share_of_its_oxygens_on_Si": 0.67, "share_of_its_oxygens_on_Hf": 0.33}, "Pa": {"effective_coordination_number": 5.47, "oxygen_bond_angstrom": 2.168, "share_of_its_oxygens_on_Si": 0.08, "share_of_its_oxygens_on_Hf": 0.83}}, "Si_O_Si_bridges": 44, "oxygens_on_one_Si": 8, "O_O_bonds": 0}, "structure_from_the_learned_potentials": {"cell_angstrom": [10.5, 10.5, 28.0], "elements": "O O O O Si O Si O O O O O Si O O Si Si Si O Si Si O O O Si O Si O O Si O O O Si O O O O O Si Si O O Si O O O O O Si Si O O O O O O Si Si O Si O O O Si Si O O Si O O Si O Hf Hf O O O O O O O O O O O O Hf O O Hf Hf O O O Hf Hf O O Hf O Hf Hf O Hf Hf Hf Hf O O Hf O Hf O O O O O O O O O O Hf O O O O Hf Hf Hf Hf O O O O Hf O Hf O O Hf O O O O O O Pa Pa O B O O B O", "tags": "010011110010000101000110111100010010000011101100100010111111000110101101212112222211122112221222111211121121112222121111211121222112122222212111111111111111", "positions_angstrom": [[7.958, 3.794, 7.696], [6.204, 9.014, 10.197], [5.118, 6.359, 5.396], [9.864, 5.05, 6.145], [2.88, 9.636, 9.652], [0.864, 2.842, 9.844], [3.441, 4.334, 10.772], [9.355, 3.186, 13.706], [9.252, 0.925, 7.847], [0.346, 1.408, 5.714], [8.859, 9.666, 14.208], [6.62, 9.999, 7.71], [1.799, 3.466, 8.658], [5.679, 4.941, 7.485], [5.818, 0.955, 5.537], [1.162, 8.117, 11.602], [1.825, 1.175, 6.392], [6.053, 10.005, 11.535], [1.164, 7.209, 6.603], [4.845, 2.131, 6.088], [5.746, 4.946, 5.852], [6.445, 3.284, 9.744], [8.157, 2.722, 11.55], [1.703, 10.051, 6.397], [0.983, 1.375, 10.565], [5.888, 1.129, 11.297], [7.671, 6.661, 11.924], [7.805, 5.161, 12.54], [5.318, 7.782, 7.726], [0.31, 5.913, 7.177], [3.46, 8.271, 6.051], [3.421, 3.087, 11.813], [8.858, 8.914, 8.876], [5.643, 9.071, 8.659], [2.602, 8.622, 10.941], [2.117, 8.838, 8.476], [7.311, 4.863, 5.387], [4.976, 3.59, 5.336], [1.847, 2.175, 7.68], [2.095, 8.552, 6.878], [9.398, 7.488, 9.476], [0.582, 9.24, 12.562], [7.772, 0.82, 9.796], [9.296, 1.217, 6.218], [8.423, 7.73, 12.907], [3.306, 3.791, 9.241], [4.357, 10.012, 8.977], [9.771, 6.56, 8.202], [8.267, 6.779, 10.409], [6.4, 3.652, 8.169], [5.002, 7.804, 6.126], [8.697, 2.614, 5.642], [0.218, 7.723, 10.356], [8.28, 0.032, 5.668], [10.261, 0.37, 10.201], [5.827, 8.097, 14.941], [2.069, 5.189, 10.914], [9.035, 0.05, 9.171], [8.853, 3.942, 12.355], [1.601, 4.161, 13.324], [6.719, 10.214, 6.073], [3.318, 1.574, 5.814], [5.481, 2.404, 7.598], [1.147, 1.748, 12.145], [2.262, 2.696, 12.899], [8.514, 4.124, 6.2], [2.308, 0.586, 10.055], [6.064, 8.851, 5.448], [7.052, 2.021, 10.589], [3.982, 6.797, 12.954], [1.253, 4.799, 7.909], [1.086, 5.223, 12.19], [6.3, 2.369, 20.841], [0.61, 9.182, 18.271], [7.765, 2.366, 22.233], [0.122, 8.703, 16.48], [10.024, 2.672, 16.757], [1.047, 5.869, 20.844], [1.048, 9.374, 20.84], [1.05, 2.372, 20.85], [9.023, 9.382, 20.643], [3.811, 7.623, 22.599], [5.038, 2.528, 16.911], [2.208, 10.309, 17.736], [2.428, 9.365, 14.631], [6.617, 4.115, 22.663], [3.774, 9.383, 20.644], [2.459, 0.766, 15.715], [2.267, 7.913, 18.812], [3.81, 4.121, 22.61], [5.187, 7.617, 21.134], [7.77, 5.866, 22.232], [8.08, 4.082, 18.622], [1.372, 7.622, 22.652], [9.026, 2.37, 20.651], [5.181, 0.619, 21.133], [4.181, 8.51, 13.956], [6.099, 9.357, 17.647], [2.838, 1.967, 14.195], [10.431, 0.622, 21.135], [0.418, 0.669, 15.162], [5.909, 7.554, 16.798], [5.978, 0.665, 16.821], [6.623, 7.617, 22.659], [3.896, 9.36, 18.325], [3.499, 6.368, 18.443], [7.77, 9.371, 22.229], [3.763, 2.605, 18.491], [10.267, 0.555, 18.94], [7.436, 9.842, 12.361], [2.52, 5.869, 22.229], [6.297, 9.368, 20.844], [2.518, 2.37, 22.238], [9.057, 4.121, 22.607], [10.492, 3.984, 18.992], [1.366, 0.619, 22.662], [4.235, 10.485, 16.17], [3.858, 7.87, 16.889], [7.545, 6.386, 17.387], [7.689, 1.59, 17.515], [9.057, 0.619, 22.608], [10.094, 7.58, 19.041], [5.126, 4.027, 19.032], [9.21, 5.901, 18.406], [6.614, 0.619, 22.658], [2.635, 4.519, 18.328], [3.808, 0.622, 22.606], [1.369, 4.123, 22.664], [10.435, 7.622, 21.131], [9.191, 2.246, 18.584], [0.328, 9.299, 14.563], [10.434, 4.119, 21.138], [7.48, 3.596, 15.547], [9.024, 5.872, 20.647], [9.062, 7.623, 22.6], [3.777, 5.867, 20.647], [2.519, 9.374, 22.228], [3.775, 2.374, 20.652], [5.182, 4.116, 21.138], [5.022, 7.537, 19.052], [6.298, 5.865, 20.847], [0.998, 4.001, 17.272], [4.73, 0.77, 18.864], [10.131, 4.703, 11.706], [2.31, 2.362, 17.045], [6.924, 0.852, 15.081], [6.096, 6.981, 11.983], [4.814, 9.615, 12.495], [6.471, 4.189, 17.234], [8.709, 1.818, 15.131], [1.134, 6.792, 12.618], [4.881, 6.348, 12.031], [0.016, 5.642, 16.929], [4.668, 5.33, 11.118], [8.209, 9.074, 13.167], [4.935, 5.67, 16.914]]}, "structure_after_r2SCAN": {"cell_angstrom": [10.5, 10.5, 28.0], "elements": "O O O O Si O Si O O O O O Si O O Si Si Si O Si Si O O O Si O Si O O Si O O O Si O O O O O Si Si O O Si O O O O O Si Si O O O O O O Si Si O Si O O O Si Si O O Si O O Si O Hf Hf O O O O O O O O O O O O Hf O O Hf Hf O O O Hf Hf O O Hf O Hf Hf O Hf Hf Hf Hf O O Hf O Hf O O O O O O O O O O Hf O O O O Hf Hf Hf Hf O O O O Hf O Hf O O Hf O O O O O O Pa Pa O B O O B O", "tags": "010011110010000101000110111100010010000011101100100010111111000110101101212112222211122112221222111211121121112222121111211121222112122222212111111111111111", "positions_angstrom": [[7.958, 3.794, 7.696], [6.199, 8.992, 10.187], [5.118, 6.359, 5.396], [9.864, 5.05, 6.145], [2.901, 9.63, 9.639], [0.871, 2.844, 9.844], [3.469, 4.384, 10.761], [9.534, 3.05, 13.55], [9.252, 0.925, 7.847], [0.346, 1.408, 5.714], [9.003, 9.627, 14.103], [6.62, 9.999, 7.71], [1.799, 3.466, 8.658], [5.679, 4.941, 7.485], [5.818, 0.955, 5.537], [1.229, 8.129, 11.51], [1.825, 1.175, 6.392], [6.117, 9.945, 11.555], [1.164, 7.209, 6.603], [4.845, 2.131, 6.088], [5.746, 4.946, 5.852], [6.424, 3.26, 9.744], [8.207, 2.723, 11.471], [1.703, 10.051, 6.397], [0.988, 1.37, 10.555], [5.954, 1.086, 11.365], [7.755, 6.597, 11.93], [7.887, 5.103, 12.568], [5.318, 7.782, 7.726], [0.31, 5.913, 7.177], [3.46, 8.271, 6.051], [3.441, 3.134, 11.8], [8.858, 8.914, 8.876], [5.643, 9.071, 8.659], [2.69, 8.58, 10.901], [2.117, 8.838, 8.476], [7.311, 4.863, 5.387], [4.976, 3.59, 5.336], [1.847, 2.175, 7.68], [2.095, 8.552, 6.878], [9.42, 7.49, 9.466], [0.603, 9.307, 12.366], [7.748, 0.807, 9.765], [9.296, 1.217, 6.218], [8.563, 7.644, 12.909], [3.294, 3.824, 9.243], [4.357, 10.012, 8.977], [9.771, 6.56, 8.202], [8.324, 6.755, 10.415], [6.4, 3.652, 8.169], [5.002, 7.804, 6.126], [8.697, 2.614, 5.642], [0.281, 7.679, 10.296], [8.28, 0.032, 5.668], [10.241, 0.399, 10.199], [6.298, 7.956, 14.741], [2.119, 5.271, 10.945], [9.028, 0.051, 9.167], [8.943, 3.902, 12.301], [1.639, 4.208, 13.327], [6.719, 10.214, 6.073], [3.318, 1.574, 5.814], [5.481, 2.404, 7.598], [1.178, 1.773, 12.125], [2.279, 2.738, 12.867], [8.514, 4.124, 6.2], [2.3, 0.564, 10.056], [6.064, 8.851, 5.448], [7.053, 2.002, 10.58], [4.125, 6.717, 13.044], [1.253, 4.799, 7.909], [1.121, 5.282, 12.202], [6.609, 2.049, 20.502], [0.882, 8.862, 17.972], [8.074, 2.046, 21.895], [0.211, 8.38, 16.259], [10.288, 2.351, 16.435], [1.356, 5.549, 20.505], [1.356, 9.053, 20.502], [1.359, 2.052, 20.512], [9.332, 9.062, 20.304], [4.12, 7.303, 22.261], [5.28, 2.278, 16.612], [2.513, 9.904, 17.341], [2.489, 9.102, 14.458], [6.926, 3.794, 22.324], [4.083, 9.063, 20.305], [2.604, 0.486, 15.444], [2.602, 7.556, 18.439], [4.118, 3.801, 22.272], [5.496, 7.297, 20.795], [8.078, 5.546, 21.894], [8.334, 3.728, 18.26], [1.681, 7.302, 22.314], [9.334, 2.05, 20.312], [5.49, 0.299, 20.794], [4.431, 8.41, 14.125], [6.296, 9.173, 17.333], [2.821, 2.007, 14.175], [10.74, 0.302, 20.797], [0.589, 0.347, 14.966], [6.29, 7.342, 16.55], [6.171, 0.445, 16.391], [6.931, 7.297, 22.32], [4.189, 9.036, 18.045], [3.828, 6.017, 18.122], [8.078, 9.05, 21.891], [4.016, 2.325, 18.191], [10.58, 0.245, 18.618], [7.577, 9.726, 12.236], [2.828, 5.549, 21.891], [6.606, 9.048, 20.505], [2.827, 2.05, 21.899], [9.366, 3.801, 22.268], [10.781, 3.673, 18.644], [1.674, 0.299, 22.323], [4.513, 10.261, 15.508], [4.224, 7.694, 16.436], [7.847, 6.069, 17.107], [8.015, 1.147, 17.093], [9.365, 0.298, 22.269], [10.438, 7.216, 18.722], [5.373, 3.793, 18.698], [9.524, 5.553, 18.091], [6.923, 0.299, 22.32], [2.908, 4.23, 17.924], [4.116, 0.302, 22.268], [1.678, 3.803, 22.326], [10.743, 7.302, 20.792], [9.445, 1.906, 18.222], [0.464, 8.96, 14.344], [10.742, 3.798, 20.8], [7.756, 3.304, 15.342], [9.333, 5.552, 20.308], [9.37, 7.303, 22.261], [4.086, 5.547, 20.308], [2.827, 9.054, 21.889], [4.083, 2.054, 20.313], [5.49, 3.795, 20.799], [5.339, 7.244, 18.7], [6.607, 5.545, 20.509], [1.26, 3.675, 16.899], [4.93, 0.472, 18.497], [10.188, 4.744, 11.678], [2.496, 1.953, 16.921], [7.086, 0.765, 14.67], [6.195, 6.926, 11.975], [4.957, 9.5, 12.576], [6.723, 3.973, 16.903], [8.972, 1.488, 14.812], [1.141, 6.867, 12.644], [4.968, 6.316, 12.058], [0.259, 5.303, 16.569], [4.715, 5.35, 11.094], [8.318, 8.994, 13.095], [5.239, 5.468, 16.611]]}, "run_times": ["melt and quench of 2 cells with the learned potential PET-MAD, 64 runs (156 atoms): 2,902 to 4,770 s each on 4 vCPUs (AMD EPYC).", "r²SCAN relaxation, 127 runs (156 atoms): 248 to 3,036 s each on 16 vCPUs (AMD EPYC, Intel Xeon).", "HSE06 single point, 4 runs (156 atoms): 382 to 562 s each on 16 vCPUs (AMD EPYC)."]}